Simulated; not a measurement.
{"formula": "Na3Y3PaSe8", "space_group": "R-3m", "property": "altermagnetism and spin splitting", "method": {"name": "r²SCAN+rVV10", "program": "dft", "known_error": "Its classing of a given order agreed with a second analysis for all 137 antiferromagnets in our tests, so it is as sure as the calculated order and structure."}, "notes": ["These values belong to the calculated collinear order, which may well not be the real one, and another order would have others.", "The values leave out spin–orbit coupling.", "The remaining notes are on the crystal's structure and ground state.", "Few compounds of Pa have been made, so a missing competing phase is likelier than usual.", "A partly filled 5f shell has several states in r²SCAN, and a calculation can end in one that is up to 0.1 eV per atom above the lowest, with another gap and another ranking of the magnetic orders.", "The moments on protactinium are the spins alone, without the orbital moment, which opposes the spin and is usually as large or larger. The real moments on protactinium, and their order, may be quite different, or they may vanish.", "r²SCAN puts the filled 5f levels of protactinium too high and the empty ones too low, so the real gap may be much wider than r²SCAN's.", "With spin–orbit coupling a gap in r²SCAN+rVV10 is usually too narrow, so it needn't be nearer the real one than the gap without.", "r²SCAN+rVV10 can choose the wrong magnetic order, or give one to a crystal that really has none."], "caution": "The crystal's structure or ground state is in some doubt; see the notes after the results.", "values": {"is_altermagnet": false, "largest_spin_moment_within_a_sphere_μB": 0.96}, "structure": {"cell": {"a": 8.258, "c": 20.563}, "sites": [["Na", "9d", 0.5, 0, 0.5], ["Y", "9e", 0.5, 0, 0], ["Pa", "3a", 0, 0, 0], ["Se", "6c", 0, 0, 0.2556], ["Se", "18h", 0.1669, 0.8331, 0.0773]], "relaxed_in": "r²SCAN+rVV10", "starting_structure": "a calculated one from the Alexandria database"}, "ground_state": {"method": "r²SCAN+rVV10", "program": "dft", "energy_above_hull_meV_per_atom": 23, "magnetic_order": "antiferromagnetic", "kind_of_order_is_decided_in_this_method": false}, "notes_on_the_results": {"notes": ["In the calculated order, spins are opposed in 2/3 of the Pa–Pa pairs at 8.26 Å and in 2/3 at 8.35 Å. The real crystal's pattern can be another.", "It isn't an altermagnet, since a translation takes one spin's atoms to the other's, which makes the two spins' bands the same at every k-point. None of the orders that were searched is one.", "The remaining notes are on the crystal's structure and ground state.", "The magnetic order is undecided, since the lowest states are too close to rank with confidence. The spins lie 8.3 Å or more apart and hardly couple, so they would be paramagnetic at all but the lowest temperatures.", "The gap depends on the order: in r²SCAN+rVV10 and on the same k-points, another state, with a net moment of 1.0 μB per formula unit, has a gap that is 0.05 eV narrower.", "The ground state's band edges weren't searched for again with spin–orbit coupling, so its gap with that may be too wide."]}}